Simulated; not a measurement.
{"formula": "La2NiRh4Sn3", "space_group": "P-4m2", "property": "Mössbauer parameters", "of": {"nucleus": "119Sn"}, "method": {"name": "r²SCAN", "program": "dft", "known_error": "In our tests its isomer shifts missed 27 measured ones by 0.12 mm/s on average, and its splittings were typically a quarter off, and too large for tin(II)."}, "notes": ["The parameters are for atoms at rest. Velocities are for the γ ray of 23.87 keV. The splitting has the sign of eQVzz, for the excited level's tabulated quadrupole moment Q of −132 mb (Stone, IAEA, INDC(NDS)-0833, 2021). A site's number counts its element's sites in the structure's order.", "The hyperfine field rests on the calculated magnetic order, leaves out its orbital and dipolar parts, and isn't given as a value. At Sb in Pd₂MnSb it was 15% too large (Phys. Rev. C 13, OSTI 7362589).", "The isomer shift is against CaSnO₃ or SnO₂, from the density at the nucleus by a straight line that is fitted to the measured shifts of 27 sites. How well it ranks similar crystals hasn't been tested.", "Spin–orbit coupling is left out, which can move the gradients at and beside Sn. In our tests it moved some heavy elements' by next to nothing, and Bi's in Bi₂Se₃ by over half.", "The gradients are those of the magnetic state, whose order, uneven filling of the orbitals or slight distortion can give a site a gradient or an asymmetry that the structure's symmetry forbids.", "The remaining notes are on the crystal's structure and ground state.", "r²SCAN can give a metal moments that are too large, or that the real one lacks, and can choose the wrong order."], "caution": "The crystal's structure or ground state is in some doubt; see the notes after the results.", "values": {"sites": {"Sn1": {"isomer_shift_mm_per_s": 1.74, "quadrupole_splitting_mm_per_s": 0.66, "Vzz_1e21_V_per_m2": -8.01, "asymmetry": 0, "Vzz_axis": "along c", "contact_hyperfine_field_T": null}, "Sn2": {"isomer_shift_mm_per_s": 1.67, "quadrupole_splitting_mm_per_s": 0.54, "Vzz_1e21_V_per_m2": -6.52, "asymmetry": 0.14, "Vzz_axis": "along c (towards a neighbouring Rh)", "contact_hyperfine_field_T": null}}, "mean_isomer_shift_mm_per_s": 1.7}, "structure": {"cell": {"a": 4.363, "c": 10.894}, "sites": [["La", "2g", 0, 0.5, 0.2398], ["Ni", "1a", 0, 0, 0], ["Rh", "1c", 0.5, 0.5, 0.5], ["Rh", "1d", 0, 0, 0.5], ["Rh", "2g", 0, 0.5, 0.8709], ["Sn", "1b", 0.5, 0.5, 0], ["Sn", "2g", 0, 0.5, 0.6305]], "relaxed_in": "r²SCAN", "starting_structure": "a calculated one from the Alexandria database"}, "ground_state": {"method": "r²SCAN", "program": "dft", "energy_above_hull_meV_per_atom": 77, "magnetic_order": "ferromagnetic", "kind_of_order_is_decided_in_this_method": false}, "notes_on_the_results": {"notes": ["At Sn1 the calculation gives a contact hyperfine field of +5.0 T, counted as positive along the crystal's net spin moment.", "At Sn2 the calculation gives a contact hyperfine field of zero.", "By Löwdin's projections, Sn1's valence shell holds 1.37 s and 2.81 p electrons, of which the p orbital along the axis of Vzz holds 0.97 electrons, and the two across it 0.92 each on average; Sn2's valence shell holds 1.34 s and 2.81 p electrons, of which the p orbital along the axis of Vzz holds 0.97 electrons, and the two across it 0.92 each on average. These counts move charge from anions to cations, so they compare only between sites with like neighbours, and to about 0.03 electron. In our tests an imbalance of under 0.2 electron followed the gradient poorly. In a few test crystals an s electron was worth about +3.6 mm/s of shift, and a p electron −0.4.", "The remaining notes are on the crystal's structure and ground state.", "The magnetic order is undecided, since the lowest states are too close to rank with confidence."]}, "run_times": {"this_property": ["r²SCAN single point with electric field gradients, 2 runs (10 atoms, spin-polarised): 48 s (968 k-points) and 1.8 min (1,960 k-points) on 16 vCPUs (AMD EPYC).", "r²SCAN single point (10 atoms, 512 k-points, spin-polarised): 64 s on 16 vCPUs (AMD EPYC).", "Together these used 58 vCPU-minutes."]}}